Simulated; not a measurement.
{"formula": "Ti3TaN4", "space_group": "Pm-3m", "property": "thermal expansion", "method": {"name": "the quasi-harmonic approximation to first order (Grüneisen's relation), by finite displacements in r²SCAN", "program": "The DFT code for the forces and stresses, with our own scripts for the phonons and their sums", "known_error": "In our test of r²SCAN on 24 metals, mostly elements, the mean coefficient near 300 K was typically 10% from the measured one, and nine in ten were within 27%."}, "notes": ["The phonons are frozen waves at 3 special wavevectors, in supercells of up to 32 atoms, with the crystal pulled and pushed by up to 0.8%.", "The modes and the stiffness are kept as at 0 K, so above 300 K a real crystal's coefficient usually rises further than these do.", "The full quasi-harmonic approximation, which lets the crystal soften as it swells and here, as a simplification, takes each frequency as a straight line in the strain, is no surer than the first order.", "The listed modes are at the volume of 0 K, and their Grüneisen parameters are for pressure from all sides. A single mode's is less sure than a group's, above all at a low frequency.", "Left out are defects, melting and other changes of phase, and any anharmonicity beyond the modes' shift with strain.", "A mean coefficient is over the directions, and at one temperature unless a range is named. The bulk moduli are Reuss's bound. Those at 0 and 300 K are the static lattice's at those temperatures' volumes, so they have only the softening that comes from swelling. The modes are grouped by frequency, and their Grüneisen parameters are weighted by heat capacity. Those, the thermal pressures and any compliances are at the volume of 0 K with zero-point motion, and the mean coefficient is the thermal pressure over three times the modulus there.", "Wavevectors q are in the reciprocal axes of the conventional cell.", "The values leave out spin–orbit coupling."], "structure": {"cell": {"a": 4.28}, "sites": [["Ti", "3c", 0, 0.5, 0.5], ["Ta", "1a", 0, 0, 0], ["N", "1b", 0.5, 0.5, 0.5], ["N", "3d", 0.5, 0, 0]], "relaxed_in": "r²SCAN", "starting_structure": "an ordered model of a disordered alloy, made by putting other elements into a structure from the Materials Project or the Crystallography Open Database and relaxing it with the learned potential PET-OMat"}, "values": {"mean_linear_expansion_at_300_K_1e-6_per_K": 7.5, "mean_linear_expansion_by_temperature_1e-6_per_K": {"100 K": 3.3, "200 K": 6.0, "300 K": 7.5, "400 K": 8.3, "500 K": 8.7, "700 K": 9.2, "1000 K": 9.5, "1300 K": 9.7}, "mean_linear_expansion_from_300_to_1000_K_1e-6_per_K": 8.9, "fully_quasi_harmonic_expansion_at_300_K_1e-6_per_K": 7.8, "electrons_part_of_expansion_1e-6_per_K": 0.1, "mean_gruneisen_parameter_at_300_K": 2.09, "mean_frequency_by_half_of_the_modes_cm-1": {"lower": 182, "upper": 534}, "gruneisen_parameter_by_half_of_the_modes": {"lower": 2.2, "upper": 1.9}, "part_of_mean_expansion_by_half_of_the_modes_1e-6_per_K": {"lower": 4.8, "upper": 2.6}, "thermal_pressure_at_300_K_MPa_per_K": 6.8, "zero_point_swelling_percent_of_volume": 0.69, "volume_at_300_K_Å3_per_atom": 9.91, "density_at_300_K_g_per_cm3": 7.97, "static_bulk_modulus_GPa": 311, "bulk_modulus_at_0_K_GPa": 303, "bulk_modulus_at_300_K_GPa": 299, "heat_capacity_at_constant_pressure_at_300_K_J_per_K_mol_atoms": 19.7, "specific_heat_at_300_K_J_per_g_K": 0.413, "electrons_part_of_heat_capacity_J_per_K_mol_atoms": 0.3, "calculated_wavevectors": [{"at": "q = (1/4, 0, 0)", "percent_of_zone": 25.0, "modes_as_cm-1_and_gruneisen_parameter": [[80, 0.5], [80, 0.5], [93, 3.4], [161, 2.6], [171, 1.08], [171, 1.08], [188, 2.19], [205, 2.08], [234, 1.09], [234, 1.09], [249, 1.44], [249, 1.44], [486, 2.13], [486, 2.13], [511, 1.92], [511, 1.92], [513, 1.89], [513, 1.89], [514, 1.86], [534, 1.75], [537, 1.7], [548, 2.2], [548, 2.2], [603, 2.06]]}, {"at": "q = (1/2, 1/4, 0)", "percent_of_zone": 50.0, "modes_as_cm-1_and_gruneisen_parameter": [[105, 3.0], [125, 0.7], [130, 3.1], [155, 3.9], [181, 2.52], [198, 3.37], [199, 2.09], [205, 0.66], [230, 0.95], [237, 1.9], [245, 2.26], [252, 1.23], [484, 2.1], [498, 1.96], [504, 2.01], [505, 1.88], [512, 1.79], [516, 1.76], [529, 1.69], [533, 1.58], [539, 2.31], [542, 1.56], [595, 2.08], [640, 1.93]]}, {"at": "q = (1/2, 1/2, 1/4)", "percent_of_zone": 25.0, "modes_as_cm-1_and_gruneisen_parameter": [[114, 3.5], [114, 3.5], [122, 2.3], [136, 5.3], [174, 3.71], [174, 3.71], [177, 3.02], [183, 3.49], [219, 2.78], [224, 1.89], [224, 1.89], [247, 1.95], [496, 1.89], [500, 1.82], [500, 1.82], [519, 1.71], [519, 1.71], [521, 1.62], [531, 1.54], [544, 1.53], [544, 1.53], [593, 2.08], [629, 1.95], [635, 1.94]]}]}, "ground_state": {"method": "r²SCAN", "program": "dft", "energy_above_hull_meV_per_atom": 64, "magnetic_order": "none"}, "notes_on_the_results": {"notes": ["As a check, a set that samples the zone more coarsely (one special wavevector, in a supercell of 32 atoms) gives a mean coefficient of 7.5 × 10⁻⁶/K and a mean Grüneisen parameter of 2.10. Both sets were chosen by the learned potentials PET-OMAD and PET-OMat, which give 10.7 and 8.8 × 10⁻⁶/K for the mean coefficient, on structures that the potentials relaxed and DFT didn't.", "In the coarser set of wavevectors, the Grüneisen parameters of the groups of modes differ by up to 0.03, and their mean frequencies by up to 3%.", "No mode at these wavevectors has a negative Grüneisen parameter.", "In DFT the crystal has no imaginary mode at the wavevectors that were calculated for these numbers, near the volume that zero-point motion gives it. The electrons are smeared by 0.25 eV, which can hide an instability that comes from states near the Fermi level. The crystal is stable throughout the zone in the learned potentials PET-OMAD and PET-OMat, on structures that the potentials relaxed and DFT didn't. But in the learned potential PET-MAD, which relaxes the structure in place of DFT, the crystal has an imaginary mode of 138i cm⁻¹ at rest or under a slight strain. None of the distortions that DFT tried, frozen in with nothing relaxed, lowers its energy noticeably. If it has a very soft mode after all, so few wavevectors miss what that adds.", "A separate calculation of its harmonic spectrum, by frozen waves, found no imaginary mode at its own wavevectors."]}, "run_times": {"this_property": ["The learned potential PET-OMAD, relaxation, and quasi-harmonic phonons in supercells (8-atom unit cell): 67 s on 4 vCPUs (AMD EPYC).", "The learned potential PET-MAD, relaxation, and quasi-harmonic phonons in supercells (8-atom unit cell): 82 s on 4 vCPUs (AMD EPYC).", "The learned potential PET-OMat, relaxation, and quasi-harmonic phonons in supercells (8-atom unit cell): 69 s on 4 vCPUs (AMD EPYC).", "The learned potential PET-MAD, search for soft phonons and shears in small supercells, with nothing relaxed (8-atom unit cell, 7 irreducible q-points): 34 s on 4 vCPUs (AMD EPYC).", "The learned potential PET-OMat, search for soft phonons and shears in small supercells, with nothing relaxed (8-atom unit cell, 7 irreducible q-points): 25 s on 4 vCPUs (AMD EPYC).", "r²SCAN single point, 33 runs: from 4 s (8 atoms, 1,024 k-points) to 2.7 min (32 atoms, 80 k-points) on 4 vCPUs, summing to 40 min.", "r²SCAN single point, 2 runs (32 atoms, 120 k-points): 33 to 52 s each on 16 vCPUs.", "r²SCAN single point, 2 runs (32 atoms, 120 k-points): 4 s each on one H100 GPU.", "Together these used 3.4 vCPU-hours and 8 s of an H100."]}}